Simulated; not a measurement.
{"formula": "La5Cu6O4S7", "space_group": "Imma", "property": "relaxed structure and formation energy", "method": {"name": "r²SCAN", "program": "dft", "known_error": "On compounds other than oxides and halides in our tests, it missed measured formation enthalpies by 0.06 eV per atom and volumes by 1.6% on average. Its competing phases and elements may have used any of our builds. Put on one zero, their energies agreed within 0.13 meV per atom in nine of ten, but about one magnetic run in fifty ended in another state."}, "notes": ["The hull is built from a list of measured and predicted phases of these elements, in the same method. Most of those were relaxed by a learned potential and then loosely by DFT, which in a few left the potential's cell as it was.", "In our tests the cohesive energies of 22 transition metals missed by 0.4 eV per atom on average, and a compound carries its elements' errors in proportion.", "The states at the Fermi level are averaged over about 0.1 eV.", "A label such as La1 counts that element's sites, in the structure's order.", "r²SCAN binds monovalent Cu in oxides too weakly against divalent Cu and the metal, by about 0.1 eV for each Cu atom in our test against measurement. So it makes Cu₂O unstable against CuO and Cu, though the real one is stable."], "values": {"formation_energy_eV_per_atom": -1.976, "energy_above_hull_meV_per_atom": 10, "cohesive_energy_eV_per_atom": 5.39, "band_gap_eV": 0.0, "states_at_fermi_level_per_eV_per_atom": 0.23, "unenhanced_sommerfeld_coefficient_mJ_per_K2_per_mol_of_atoms": 0.55, "density_g_per_cm3": 5.83, "volume_Å3_per_atom": 17.66, "magnetic_order": "none", "dimensions_of_bonding": 3, "is_polar": false, "nearest_neighbours_Å": {"Cu–S": 2.32, "La–O": 2.35, "S–S": 2.82}, "neighbours": {"La1 and La2": "4 O at 2.35 to 2.43 Å and 4 S at 3.05 to 3.26 Å [more S from 3.99 Å]", "La3": "2 O at 2.35 Å (74° apart) and 6 S at 2.97 to 3.28 Å [distorted LaO₂S₆ square antiprism]", "Cu1": "4 S at 2.39 Å and 4 Cu (2 at 2.58, 1 at 2.78 and 1 at 2.87 Å) [CuS₄ tetrahedron, angles 106 to 115°]", "Cu2": "4 S at 2.32 to 2.46 Å and 3 Cu (1 at 2.58, 1 at 2.64 and 1 at 2.66 Å) [CuS₄ tetrahedron, angles 102 to 114°]", "O1": "4 La (2 at 2.35 and 2 at 2.43 Å)", "O2": "4 La (2 at 2.35 and 2 at 2.38 Å)", "S1": "2 S at 2.82 Å and 4 La at 2.97 Å", "S2": "4 Cu at 2.32 Å and 2 La at 2.98 Å", "S3": "4 Cu at 2.38 Å and 4 La (2 at 3.19 and 2 at 3.23 Å)", "S4": "4 Cu (2 at 2.39 and 2 at 2.46 Å) and 4 La (1 at 3.20, 1 at 3.21 and 2 at 3.26 Å)", "S5": "4 Cu (2 at 2.34 and 2 at 2.39 Å) and 3 La (1 at 3.05 and 2 at 3.28 Å)"}, "shortest_distances_of_other_pairs_Å": {"La–Cu": 3.58, "La–La": 3.77}, "lowest_mixture_of_other_formulas": [{"formula": "LaCuOS", "space_group": "P4/nmm", "share_of_atoms": 0.727, "formation_energy_eV_per_atom": -2.268, "structure_is_from": "the Materials Project"}, {"formula": "LaCuS2", "space_group": "Pnma", "share_of_atoms": 0.182, "formation_energy_eV_per_atom": -1.706, "structure_is_from": "our own calculations"}, {"formula": "CuS", "space_group": "R-3m", "share_of_atoms": 0.091, "formation_energy_eV_per_atom": -0.293, "structure_is_from": "our own calculations"}], "energy_above_that_mixture_meV_per_atom": 10}, "measured": ["Measured: optical gap 2.0 eV (orthorhombic layered oxysulfide, powder, 298 K, diffuse reflectance)."], "structure": {"cell": {"a": 5.646, "b": 15.613, "c": 17.632}, "sites": [["La", "4e", 0, 0.25, 0.6792], ["La", "8h", 0, 0.0668, 0.8208], ["La", "8h", 0, 0.1099, 0.331], ["Cu", "8f", 0.2461, 0, 0], ["Cu", "16j", 0.2338, 0.1649, 0.9887], ["O", "8g", 0.25, 0.0313, 0.25], ["O", "8g", 0.25, 0.6568, 0.25], ["S", "4c", 0.25, 0.25, 0.25], ["S", "4e", 0, 0.25, 0.4454], ["S", "4e", 0, 0.25, 0.9055], ["S", "8h", 0, 0.0735, 0.5869], ["S", "8h", 0, 0.0898, 0.076]], "relaxed_in": "r²SCAN", "before_relaxation": {"source": "a calculated one from the Materials Project", "space_group": "Ima2", "cell": {"a": 15.694, "b": 17.59, "c": 5.595}, "sites": [["La", "4b", 0.25, 0.1786, 0], ["La", "8c", 0.0681, 0.1784, 0.4997], ["La", "8c", 0.1066, 0.6674, 0.4961], ["Cu", "4a", 0, 0, 0.2559], ["Cu", "4a", 0, 0, 0.7441], ["Cu", "8c", 0.165, 0.0114, 0.2627], ["Cu", "8c", 0.165, 0.0114, 0.7374], ["O", "8c", 0.0303, 0.7498, 0.7495], ["O", "8c", 0.1573, 0.25, 0.25], ["S", "4b", 0.25, 0.0947, 0.5], ["S", "4b", 0.25, 0.5574, 0.4999], ["S", "4b", 0.25, 0.7454, 0.2151], ["S", "8c", 0.0735, 0.0879, 0.9999], ["S", "8c", 0.09, 0.5775, 0.9997]]}}, "notes_on_the_results": {"notes": ["DFT reaches this structure both by itself and after a learned potential has taken the relaxation's first steps. No distortion of lower symmetry was looked for, except any that an order of spins or orbitals brings, so the crystal may be unstable against one.", "The crystal's relaxation began in space group Ima2 with 44 atoms in the primitive cell, and ended within 0.03 Å of the higher symmetry of space group Imma.", "Through its 4 O and 4 S, La1 shares faces with 4 La, edges with 4 La and 4 Cu, and corners with 4 La and 8 Cu. Through its 4 O and 4 S, La2 shares faces with 4 La, edges with 4 La and 4 Cu, and corners with 3 La and 8 Cu. Through its 2 O and 6 S, La3 shares faces with 3 La, edges with 3 La and 4 Cu, and corners with 5 La and 8 Cu. Through its 4 S, Cu1 shares edges with 4 La and 4 Cu, and corners with 6 La and 4 Cu (Cu–S–Cu 105 to 107°). Through its 4 S, Cu2 shares edges with 3 La and 4 Cu, and corners with 7 La and 4 Cu (Cu–S–Cu 104 to 120°).", "The formation energy is relative to double hcp La, fcc Cu, O₂ molecules and orthorhombic S₈.", "The CuS in the mixture lies 8 meV per atom below a measured form, which is in space group P6_3/mmc (COD 9009723).", "No other structure of this formula was found to lie lower.", "No lower state came from starting with parallel spins.", "Its Fermi level lies about 1.9 eV below a gap of about 0.4 eV, with 2 holes between them for every 44 atoms."]}, "run_times": {"relaxation_and_ground_state": ["The learned potential PET-MAD, first guess at the structure, which DFT may not use (44 atoms): 10 s on 4 vCPUs (Intel Xeon).", "r²SCAN single point, 5 runs (44 atoms): from 50 s (48 k-points, light settings) to 3.5 min (12 k-points, spin-polarised) on 4 vCPUs, summing to 11 min.", "r²SCAN single point (44 atoms, 48 k-points, spin-polarised, light settings): 31 s on 16 vCPUs (AMD EPYC).", "r²SCAN relaxation, 2 runs (44 atoms): 7 s (24 k-points, spin-polarised, 5 steps) and 7 s (81 k-points, 7 steps) on one H100 GPU.", "r²SCAN relaxation (44 atoms, 24 k-points, spin-polarised, 5 steps): 9.0 min on 4 vCPUs (Intel Xeon Platinum 8488C).", "r²SCAN single point with band energies (44 atoms, 81 k-points, bands at 75 k-points): 69 s on 16 vCPUs (AMD EPYC).", "Together these used 1.8 vCPU-hours and 14 s of an H100."]}}